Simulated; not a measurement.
{"formula": "Cu3VTe4", "space_group": "P-43m", "property": "point defect", "of": {"defect": "interstitial Cu"}, "method": {"name": "DD-RSH-CAM supercell at one k-point, with the atoms held where r²SCAN+rVV10 left them after a search in PBEsol, and corrected for its size", "program": "VASP 6.6.1, with our DFT code for the band gap and the permittivities, and pydefect 0.10.1 for the correction", "known_error": "This sort of defect wasn't checked systematically, but donors' levels deeper than 0.1 eV were 0.4 eV from measured ones on average, and anion vacancies' 0.2 eV."}, "notes": ["Charges from +3 to −1 were calculated, in a supercell of 48 atoms whose images lie 10.1 Å apart. There, at one mean-value k-point, away from Γ, VASP relaxed nine defect structures with PBEsol, and then, with r²SCAN+rVV10, the best at each charge that the defect held. A relaxation stops, often at its first step in the second functional, once it is predicted to gain under 4 meV more in the first or 8 meV in the second, and that gain is counted. One that runs out of steps may have up to 50 meV left. The size correction (after Kumagai and Oba) uses a static permittivity of 11.4.", "Where Cu has a partly filled d or f shell, its levels are less sure, since its structures and spins come from semilocal functionals, and a hybrid too can misplace such a shell.", "Only its likeliest places were calculated, so a lower one may have been missed. Only the nearest neighbours are listed, so longer bonds may be left out.", "The remaining notes are on the crystal's structure and ground state.", "r²SCAN+rVV10 puts Cu's and Ag's filled d levels too high, so such a compound's gap is typically 0.6 to 1.1 eV too narrow, and can close."], "caution": "Some of these results are doubtful; see the notes after them.", "values": {"host_band_gap_eV": 1.14, "stable_charges": null, "transition_levels": null}, "structure": {"cell": {"a": 5.846}, "sites": [["Cu", "3c", 0, 0.5, 0.5], ["V", "1b", 0.5, 0.5, 0.5], ["Te", "4e", 0.2467, 0.2467, 0.2467]], "relaxed_in": "r²SCAN+rVV10", "starting_structure": "a calculated one from the Materials Project"}, "ground_state": {"method": "r²SCAN+rVV10", "program": "our DFT code", "energy_above_hull_meV_per_atom": 0, "magnetic_order": "none"}, "notes_on_the_results": {"notes": ["VASP then ran DD-RSH-CAM on three of the defect's structures and on the perfect cell, with the atoms held. Those are the states that were stable in r²SCAN or might become so, with any other spin that lay lowest in PBEsol but that neither of the two could hold, and the hybrid hasn't tested any other charge. The valence-band top is the perfect cell's highest level, moved by r²SCAN's step from its k-point to the true top, and the gap of 1.1 eV is DD-RSH-CAM's by our DFT code. These values leave out spin–orbit coupling, which narrows the ground state's gap by 0.09 eV. DD-RSH-CAM's share of exact exchange falls from 100% at short range to 9% at long range, which is the inverse of the crystal's electronic permittivity, and is half way between at 0.4 Å. Where a band edge is made of d levels whose shell isn't full, DD-RSH-CAM's gap can be far too wide: by 1 to 3 eV in the monoxides from MnO to NiO (Liu et al., 2020, J. Phys.: Condens. Matter 32, 015502). In our tests it is 0.7 eV too wide in TiO₂, whose shell is empty, and in LiCoO₂, whose cobalt has no moment, it is 6.5 eV where HSE06 gives 4.2. In our tests DD-RSH-CAM gives Cu₂O its measured gap, but makes those of CuCl, CuBr and CuI 0.5 to 0.8 eV too wide.", "A charge of −1 isn't counted, since its last carriers may belong to the host, and stay near the defect only in so small a cell. But it may be a real state of the defect.", "As the Fermi level rises through the gap, the defect's charge seems to go from +1 to −1. (+1/−1) isn't settled, and came out 0.63 eV above the valence-band top and 0.51 eV below the conduction-band bottom. It takes more than one electron at once (negative U), and there the charge 0 lies 0.33 eV higher by a hydrogen-like estimate.", "Counting from the valence-band top, the study from r²SCAN+rVV10's energies, in HSE06's gap of 1.1 eV, has (+1/0) at 0.70 eV. That puts (+1/0) 0.39 eV below HSE06's conduction-band bottom.", "At a charge of +1, it has 3 Cu at 2.59 Å, 3 Te at 2.73 to 2.76 Å and 1 V at 2.84 Å. At a charge of −1, it has 3 Cu at 2.61 Å, 3 Te at 2.72 Å and 1 V at 2.84 Å.", "In DD-RSH-CAM some of the charge is in a band at a charge of 0, so that state is left out.", "These further numbers aren't settled. A state at a charge of 0 isn't counted, since some of the charge is in a band. If it is counted, then by DD-RSH-CAM's own states, at +1, 0 and −1, the charge is 0 throughout the gap. The energy of so spread a hole depends on the cell. At its one k-point, the perfect crystal's highest filled level lies 0.12 eV below the valence-band top, and the hole gains up to 0.17 eV by exchange with itself."]}, "run_times": {"this_property": ["Our DFT code, r²SCAN DFPT permittivity and Born charges with their ground state (8 atoms, 108 k-points, further k-points of its own for the field's response): 46 s on 4 vCPUs (Intel Xeon 6975P-C).", "Our DFT code, RPA@r²SCAN dielectric matrix at one q-point with its ground state (8 atoms, 4 k-points, 833 empty bands, 150 eV screening cutoff): 11 s on 16 vCPUs (AMD EPYC).", "Our DFT code, DD-RSH-CAM single point, 2 runs (8 atoms, 5×5×5 k-mesh): 59 to 61 s each on 16 vCPUs (AMD EPYC).", "Our DFT code, DD-RSH-CAM's screened stand-in single point with band energies (8 atoms, 5×5×5 k-mesh, bands at 4 k-points): 1.7 min on 16 vCPUs (AMD EPYC).", "Our DFT code, r²SCAN single point, 2 runs (8 atoms): 5 s (54 k-points) and 9 s (256 k-points) on 4 vCPUs (Intel Xeon).", "Our DFT code, r²SCAN single point with band energies (8 atoms, 108 k-points, bands at 51 k-points): 8 s on 16 vCPUs (Intel Xeon).", "Our DFT code, r²SCAN single point with band energies, 2 runs (8 atoms): 7 s (108 k-points, bands at 44 k-points) and 7 s (5×5×5 k-mesh, bands at 4 k-points) on 4 vCPUs.", "Our DFT code, HSE06 single point with band energies (8 atoms, 5×5×5 k-mesh, bands at 4 k-points): 96 s on 16 vCPUs (AMD EPYC).", "Our DFT code, HSE06 single point (8 atoms, 5×5×5 k-mesh): 23 s on 16 vCPUs (AMD EPYC).", "Our DFT code, r²SCAN DFPT Γ-point phonons, permittivity and Born charges with their ground state (8 atoms, 108 k-points, further k-points of its own for the field's response): 1.8 min on 4 vCPUs (Intel Xeon 6975P-C).", "pydefect, finite-size charge corrections, 12 runs: 2 to 3 s each on 4 vCPUs (AMD EPYC), summing to 30 s.", "Its runs, timed or not, include those on the perfect crystal, and the semilocal search for the defect's structures."]}}